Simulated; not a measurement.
{"formula": "MnCu2Al3", "space_group": "P4/mmm", "property": "magnetocrystalline anisotropy and orbital moments", "method": {"name": "r²SCAN with spin–orbit coupling, in the projected form, by second variation, summed by tetrahedra", "program": "dft", "known_error": "On 20 ferromagnetic metals in our tests, given their measured structures and orders, it had the measured easy direction for 16 and the anisotropy constant within a factor of two for 10, but another order can reverse its sign. r²SCAN has no unique form for spins that can tilt. On 60 random magnets with small cells, in the DFT code but with smearing, older PAW data and coarser k-meshes, the spin–orbit part in its multicollinear form, which we trust less, differed from the projected form's by a median of 21%, and had the other sign for 6. In the projected form, second variation came within 10% of self-consistent runs for 56 of the 58 of those that had both."}, "notes": ["The anisotropy field is 2K/M, the magnetic hardness is √(K/μ₀M²), and the bound on the energy product is for a coercivity as large as that field.", "The anisotropy is for 0 K, and includes the dipolar energy. We haven't tested the orbital moments against measurements.", "An element's sites are numbered as they come in the structure.", "The remaining notes are on the crystal's structure and ground state.", "r²SCAN can give a metal moments that are too large, or that the real one lacks, and can choose the wrong order."], "caution": "The crystal's structure or ground state is in some doubt; see the notes after the results.", "values": {"anisotropy_constant_MJ_per_m3": 0.22, "anisotropy_energy_meV_per_magnetic_atom": 0.11, "easy_axis": "c", "direction_is_clear_of_the_k_point_error": true, "anisotropy_field_T": 1.3, "magnetic_hardness_parameter": 1.23, "bound_on_the_energy_product_kJ_per_m3": 37, "spin_magnetisation_T": 0.43, "orbital_moments_μB": {"spins along c": {"Mn": 0.022}, "spins along a": {"Mn": 0.016}}}, "structure": {"cell": {"a": 2.85, "c": 9.713}, "sites": [["Mn", "1a", 0, 0, 0], ["Cu", "2g", 0, 0, 0.3395], ["Al", "1d", 0.5, 0.5, 0.5], ["Al", "2h", 0.5, 0.5, 0.1736]], "relaxed_in": "r²SCAN", "starting_structure": "a calculated one from the Alexandria database"}, "ground_state": {"method": "r²SCAN", "program": "dft", "energy_above_hull_meV_per_atom": 18, "magnetic_order": "ferromagnetic", "kind_of_order_is_decided_in_this_method": false}, "notes_on_the_results": {"notes": ["Spin–orbit coupling is added to the collinear state by second variation. In r²SCAN the spin moments within atomic spheres are Mn 3.03, Al2 −0.06 μB.", "The easy axis is c. Spins at right angles to it, along a, cost 0.110 meV per magnetic atom more, so K = 0.223 MJ/m³, to within about 0.006 from the k-points and how they are summed.", "In meV per magnetic atom, the energy along a less that along c is made of +0.207 from spin–orbit coupling in second variation with smearing, +0.002 from removing the smearing and −0.099 from the dipolar fields between the atoms (without a sample's shape). Half the change in each element's spin–orbit energy is Mn +0.187, Cu +0.020, Al −0.003. That splits what two elements cause together equally between them, and would add up to the first part if second order were exact.", "Orbital moments are means over a site's atoms, projected on orthogonalised (Löwdin) atomic orbitals, in second variation, and positive where parallel to the atom's spin.", "The dipolar part is summed over the spin density of the run without spin–orbit coupling. It leaves out each atom's field on itself, taking an atom to be all the points that lie nearest to it. With touching spheres as the atoms, it would be −0.096 meV per magnetic atom, in place of −0.099.", "In its projected form, r²SCAN sees the spin density only along the direction that is being tested, so a tilt of the spins away from that direction has no exchange field.", "The finest k-mesh has 3,888 points. The directions' energies are summed on it by tetrahedra, which have no smearing but converge more slowly with the k-mesh. The density, the spin and orbital moments and the elements' shares have a Gaussian smearing of 0.1 eV. The PAW data and the cutoff, of 528 eV, are the defaults of the DFT code.", "The remaining notes are on the crystal's structure and ground state.", "The magnetic order is undecided, since the lowest states are too close to rank with confidence."]}, "run_times": {"this_property": ["r²SCAN single point (6 atoms, 486 k-points, spin-polarised): 18 s on 4 vCPUs (Intel Xeon).", "NumPy and SciPy, dipolar sum over the spin density: 4 s on 4 vCPUs (Intel Xeon).", "r²SCAN single point with force-theorem magnetic anisotropy, continued from the converged state (6 atoms, 486 k-points, 3,888-point k-mesh for the non-self-consistent bands, spin-polarised): 2.3 min on 4 vCPUs (Intel Xeon).", "Together these used 11 vCPU-minutes."]}}